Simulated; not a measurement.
{"formula": "BaCuSF", "space_group": "P4/nmm", "property": "each d shell's own U and V, and the gap and moments with them", "method": {"name": "linear response for U and V in r²SCAN, starting from the crystal as relaxed in r²SCAN", "program": "dft", "settings": {"element": "Cu"}, "run_in": "r²SCAN+U+V", "as_run": ["Linear response in the DFT code, in r²SCAN, gives this crystal no U. Cu has a full d shell, with every orbital at least 97% filled, and a full shell barely responds to a shift of its levels, so that a U from it would mean nothing."], "in_general": "U, the repulsion within a d shell, and V, that with the ligands' p shells, come from their occupations' response to shifted levels, self-consistently in r²SCAN, on the ground state's structure and magnetic order. A U belongs to its functional and orbitals, here the 2+ ions'. Gaps missed measured ones by 0.4 eV on average in chlorides, bromides and chalcogenides, and 1 in oxides. MnF₂'s is over 3 eV too narrow. The DFT code calculates the states, their responses and each U and V. Our own scripts take means, gaps and orbitals' shares from its outputs, and the middle of any V that it gives only as a range."}, "structure": {"origin_choice": 2, "cell": {"a": 4.092, "c": 9.071}, "sites": [["Ba", "2c", 0.25, 0.25, 0.3209], ["Cu", "2a", 0.75, 0.25, 0], ["S", "2c", 0.25, 0.25, 0.8568], ["F", "2b", 0.75, 0.25, 0.5]], "relaxed_in": "r²SCAN", "starting_structure": "a calculated one from the Materials Project"}, "values": {"mean_U_by_linear_response_in_r²SCAN_in_eV": null, "mean_V_to_the_ligands_by_linear_response_in_r²SCAN_in_eV": null, "band_gap_by_r²SCAN+U+V_in_eV": null, "band_gap_by_r²SCAN+U_with_its_own_U_and_no_V_in_eV": null, "largest_moment_of_an_atom_by_r²SCAN+U+V_in_μB": null}, "notes_on_the_results": {"notes": ["Linear response in the DFT code, in r²SCAN, gives this crystal no U. Cu has a full d shell, with every orbital at least 97% filled, and a full shell barely responds to a shift of its levels, so that a U from it would mean nothing."]}, "run_times": {"this_calculation": ["r²SCAN+U+V ground state (8 atoms, 18 k-points): 4 s on 4 vCPUs (AMD EPYC)."]}}